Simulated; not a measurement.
{"formula": "Pd7InBi2Sb2", "space_group": "C2/m", "property": "plasma frequency and Fermi velocity", "method": {"name": "r²SCAN", "program": "The DFT code and BoltzTraP2 26.3.1", "known_error": "In our tests on 28 metals, its plasma frequencies missed the measured ones by 13% in the median and were mostly too high, most of all in the magnets Fe and FeSn, at 1.7 and 2.6 times the measured."}, "notes": ["BoltzTraP2 interpolated the bands from 5066 irreducible k-points. The sums over the Fermi surface are at 300 K, without spin–orbit coupling. The plasma frequency is Drude's, unscreened. All electrons are taken to have one mean free path λ, which isn't calculated. Correlations that make electrons heavier are left out."], "structure": {"cell": {"a": 5.722, "b": 5.73, "c": 15.166, "beta": 96.35}, "sites": [["Pd", "2a", 0, 0, 0], ["Pd", "4i", 0.1329, 0, 0.4177], ["Pd", "8j", 0.2112, 0.2501, 0.868], ["In", "2b", 0, 0.5, 0], ["Bi", "4i", 0.3666, 0, 0.59], ["Sb", "4i", 0.0712, 0, 0.2427]], "relaxed_in": "r²SCAN", "starting_structure": "a calculated one from the Alexandria database"}, "values": {"plasma_frequency_eV": 4.18, "rms_fermi_velocity_1e5_m_per_s": 6.02, "resistivity_times_mean_free_path_1e-16_ohm_m2": 18.4, "lowest_plasma_frequency_eV": 2.39, "highest_plasma_frequency_eV": 4.94, "resistivity_times_mean_free_path_along_best_axis_1e-16_ohm_m2": 13.8, "resistivity_times_mean_free_path_along_worst_axis_1e-16_ohm_m2": 43.1}, "ground_state": {"method": "r²SCAN", "program": "dft", "energy_above_hull_meV_per_atom": 72, "magnetic_order": "none"}, "notes_on_the_results": {"notes": ["The plasma frequency is 4.94 eV along b, 4.71 at 4° from a and 2.39 at 4° from the normal to the ab plane, with a root mean square of 4.18. On their own k-mesh, these sums have 0.38 states per eV and atom at the Fermi level.", "The resistivity times λ is 13.8 × 10⁻¹⁶ Ω m² along b, 14.9 at 7° from a and 43.1 at 7° from the normal to the ab plane, with a harmonic mean of 18.4."]}, "run_times": {"this_property": ["r²SCAN single point with band energies, 16 runs (12 atoms, 192 k-points): from 19 s (bands at 320 k-points) to 78 s (bands at 844 k-points) on 16 vCPUs, summing to 12 min.", "BoltzTraP2, band interpolation and Boltzmann transport, 4 runs (12 atoms, 9 bands): from 4 s (95 irreducible k-points) to 17 s (1,857 irreducible k-points) on 4 vCPUs (AMD EPYC), summing to 34 s.", "BoltzTraP2, band interpolation and Boltzmann transport (12 atoms, 9 bands, 5,066 irreducible k-points): 53 s on 32 vCPUs (AMD EPYC).", "Together these used 3.6 vCPU-hours."]}}